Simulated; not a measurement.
{"formula": "C10H16Cl2N4O8", "space_group": "P-1", "property": "refractive index and optical absorption", "method": {"name": "r²SCAN+rVV10 by independent particles, moved to HSE06's gap, without excitons, local fields, phonons or spin–orbit coupling", "program": "dft", "known_error": "In our tests on three crystals of molecules or rare-gas atoms the refractive index was 6 to 9% too high, partly because their relaxed cells are denser than the measured ones."}, "notes": ["Local fields, which are strong in a molecule or a molecular ion, would lower the index most along its bonds, and can halve the birefringence, though they hardly changed a carbonate's.", "The onsets rest on HSE06's gap, which is too narrow in such crystals, and leave out excitons, which lower a real edge and so take back much of that error, or reverse it. In our two tests, that gap lay 0.3 and 0.4 eV above the measured edge of absorption.", "Coordinates of k are in the reciprocal axes of the conventional cell.", "The remaining notes are on the crystal's structure and ground state.", "In a crystal of molecules, the gap in r²SCAN+rVV10 was typically 35 to 45% narrower than by G₀W₀ in our tests."], "caution": "The crystal's structure or ground state is in some doubt; see the notes after the results.", "values": {"refractive_index_at_long_wavelengths": 1.65, "electronic_permittivity": 2.72, "refractive_index_at_589_nm": 1.67, "refractive_index_at_589_nm_by_polarisation": {"at 45° from b": 1.56, "at 43° from c": 1.72, "at 45° from a": 1.73}, "birefringence_at_long_wavelengths": 0.165, "birefringence_at_589_nm": 0.176, "abbe_number": 49, "onset_of_direct_absorption_at_1_per_μm_eV": 6.06, "onset_above_band_gap_eV": 0.06, "onset_of_direct_absorption_at_10_per_μm_eV": 6.06, "direct_absorption_at_589_nm_per_μm": 0, "efficiency_of_an_ideal_solar_cell_0.5_μm_thick_by_direct_absorption_percent": 0.0}, "structure": {"cell": {"a": 5.174, "b": 7.522, "c": 9.574, "alpha": 94.16, "beta": 96.5, "gamma": 96.8}, "sites": [["C", "2i", 0.015, 0.2182, 0.4387], ["C", "2i", 0.1101, 0.2492, 0.0715], ["C", "2i", 0.1301, 0.0608, 0.0091], ["C", "2i", 0.1386, 0.1722, 0.326], ["C", "2i", 0.1578, 0.6547, 0.7444], ["H", "2i", -0.0339, 0.3113, 0.0059], ["H", "2i", 0.0425, 0.1854, 0.5464], ["H", "2i", 0.2021, 0.0765, 0.9071], ["H", "2i", 0.2784, 0.0004, 0.0743], ["H", "2i", 0.2719, 0.5723, 0.8081], ["H", "2i", 0.2925, 0.0889, 0.3168], ["H", "2i", 0.2975, 0.3339, 0.0786], ["H", "2i", 0.292, 0.6185, 0.5473], ["O", "2i", 0.1264, 0.7354, 0.2482], ["O", "2i", 0.4406, 0.1193, 0.686], ["O", "2i", 0.4442, 0.5808, 0.3685], ["O", "2i", 0.4743, 0.6427, 0.1317], ["N", "2i", 0.0271, 0.2524, 0.2132], ["N", "2i", 0.1677, 0.6745, 0.6079], ["Cl", "2i", 0.401, 0.7112, 0.2651]], "relaxed_in": "r²SCAN+rVV10", "starting_structure": "a measured one from the Crystallography Open Database"}, "ground_state": {"method": "r²SCAN+rVV10", "program": "dft", "energy_above_hull_meV_per_atom": 593, "magnetic_order": "none"}, "notes_on_the_results": {"notes": ["Every transition is moved up by 0.96 eV, which makes the least direct gap 6.06 eV, as in HSE06. The band gap in HSE06 is 6.00 eV, and without phonons nothing is absorbed between the two.", "The transition across r²SCAN+rVV10's least direct gap, at a point near k = (0.5, −0.33, 0.39), is weak: its Kane energy 2|p|²/m is 0.44 eV, as a mean over polarisations. The first transition at that point whose mean Kane energy is 1 eV or more lies 0.74 eV higher. But absorption is strong just above that gap, so the transition across the least direct gap doesn't describe the edge.", "Some polarisation reaches 1 per μm at 6.06 eV, and at 6.67 eV all of them do, a spread of 0.61 eV. The first polarisation lies at 48° from b and the last at 28° from b, 75° apart.", "Up to 13 eV, the mean ε₂, smoothed by 0.1 eV, has 6 peaks, of which the lowest in energy and the most prominent are 2.4 at 6.2 eV, 1.9 at 7.4 eV, 2.5 at 9.9 eV and 3.2 at 12.3 eV.", "The remaining notes are on the crystal's structure and ground state.", "Its volume ends 9% smaller and its cell's a ends 7% shorter than in the measured structure from which it began. The calculation leaves out thermal and zero-point expansion."]}, "run_times": {"this_property": ["HSE06 single point with band energies (40 atoms, 16 k-points, bands at 6 k-points): 27 s on 16 vCPUs (AMD EPYC).", "r²SCAN+rVV10 single point with independent-particle optics (40 atoms, 48 k-points, 162 bands, k·p interpolation between the k-points): 34 s on 16 vCPUs (AMD EPYC).", "r²SCAN+rVV10 single point with independent-particle optics (40 atoms, 48 k-points, 1 k-point for the optics, 64 empty bands): 22 s on 16 vCPUs (AMD EPYC).", "Together these used 22 vCPU-minutes."]}}